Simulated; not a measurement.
{"formula": "Nb4Co5Bi5", "space_group": "I-4", "property": "Bader charges", "method": {"name": "r²SCAN, with Bader's analysis of the density", "program": "our DFT code", "known_error": "In our tests on over 100 crystals, our DFT code's and VASP's mean charges of an element differed by 0.01 e in the median, and by about 0.3 e at most, in perchlorates, where our DFT code's match a calculation with all the electrons."}, "notes": ["Sites are numbered by element in the order of the structure's list, and are given only where an element's atoms differ by 0.05 e or more.", "A Bader charge is not an oxidation state: in a salt it's usually smaller, and in an alloy it also counts how the atoms share the space.", "Our own script averages the atoms' charges, and gives any maximum of the density on a bond between two like atoms of a non-metal or metalloid to those atoms.", "The values leave out spin–orbit coupling.", "The remaining notes are on the crystal's structure and ground state.", "r²SCAN puts the magnetic metals Cr, Fe and Co too low in energy beside many of their compounds, so one that has been made can seem unstable, most of all where that element is among its competing phases."], "caution": "The crystal's structure or ground state is in some doubt; see the notes after the results.", "structure": {"cell": {"a": 9.466, "c": 6.047}, "sites": [["Nb", "8g", 0.0947, 0.198, 0.2582], ["Co", "2a", 0, 0, 0], ["Co", "8g", 0.1074, 0.7162, 0.4715], ["Bi", "2c", 0, 0.5, 0.25], ["Bi", "8g", 0.0888, 0.2226, 0.7603]], "relaxed_in": "r²SCAN", "starting_structure": "a calculated one from the Open Quantum Materials Database"}, "values": {"mean_charges_e": {"Nb": 1.1, "Co": -0.68, "Bi": -0.21}, "charges_of_unlike_sites_e": {"Co1": -0.8, "Co2": -0.65}, "mean_basin_volumes_Å3": {"Nb": 15.8, "Co": 15.2, "Bi": 26.4}}, "ground_state": {"method": "r²SCAN", "program": "our DFT code", "energy_above_hull_meV_per_atom": 67, "magnetic_order": "none"}, "notes_on_the_results": {"notes": ["The remaining notes are on the crystal's structure and ground state.", "Spin–orbit coupling narrows the gap in r²SCAN little, if at all. In our tests on such compounds of Pb, Bi or Po, that gap was typically 20 to 30% narrower than HSE06's, which may itself be too wide."]}, "run_times": {"this_property": ["Our DFT code, r²SCAN single point with Bader charges (14 atoms, 160 k-points): 79 s on 4 vCPUs (AMD EPYC)."]}}